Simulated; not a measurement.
{"property": "how strain changes a hop's barrier", "host": "wurtzite ZnO", "formula": "ZnO", "defect": "C on a site of O paired with a vacancy of O", "symbol": "C_O–v_O", "method": "Plane-wave PAW DFT, in a supercell of 140 sites with one k-point away from Γ, Gaussian smearing of 0.01 eV and no symmetry, at 0 K and without vibrations, dispersion or spin–orbit coupling. The starts are the lowest form and the highest saddle of the lowest path for long-range travel that a search with elastic bands had found in r²SCAN, without strain and with an older build. That path keeps the vacancy within 4.6 Å of the guest. r²SCAN relaxed the atoms to 0.005 eV/Å without strain, and to 0.01 at each strain of the series. The saddle, to twice those forces, came from a minimum-mode search that tested its curvature and order once but not its ends, and was mostly followed by relaxations across that mode and our own Newton steps along it. HSE06 and PBEsol each moved the atoms again, without strain. Each method has its own lattice and elastic constants, and its cutoff's middle is 570 eV in r²SCAN, 510 eV in HSE06 and 510 eV in PBEsol. Each relaxed cell was searched for lower electronic states. A strained one starts from the unstrained structure and magnetic order, so another form may come lower under strain. Dipoles come from the stress less the perfect supercell's, averaged over the defect's own symmetry.", "known_error": "This kind missed its check against measurements. The main methods missed five measured migration volumes, all small, by 93% of their mean size on average. Only one was in a host with a gap, germanium, where r²SCAN has the right sign but over twice the size. No saddle's anisotropy was checked. A migration volume can depend on the supercell's size, mostly in oxides and Ge. In r²SCAN a larger supercell changed 13 of 77 migration volumes by over 10% and 0.5 Å³, with a median of 19% among those. Ten of them were among the 32 in oxides, and two among the five in Ge.", "definitions": "Strain and stress are positive in tension. The conventional cell's a lies along x and its b in the plane of x and y, and tensors are listed as xx, yy, zz, yz, xz and xy. The elastic dipole is minus the formation energy's slope in the strain, with the atoms' chemical potentials fixed. The relaxation volume is that energy's slope in the pressure, where 1 Å³ is 6.24 meV/GPa. It's the crystal's change of volume at a fixed number of sites. An atom's listed neighbours are only its nearest, and may leave out bonds that are over about a tenth longer. So these volumes and the series leave out the new site that a vacancy's atom may take elsewhere, which its formation volume and enthalpy would include. The barrier is the saddle's energy over the lowest form's, which needn't lie beside it, and leaves out the defect's formation. The migration dipole is the saddle's less the mean over the lowest form's orientations, and a positive migration volume means that pressure raises the barrier. Under biaxial strain the crystal is a film on the named plane with a free face, and under uniaxial stress a bar along the named direction with free sides, both by linear elasticity. Slopes are for the printed orientation under each equivalent plane or direction. The series takes at each sign the one that lowers the energy most, as if the defect could turn, and does so for the form and the saddle separately, so it gives the easiest copy of this hop, which needn't be enough for long-range travel. The barrier's slopes hold only while a strain splits the lowest form's orientations by less than kT.", "notes": ["Another path's top lay within 0.15 eV of this saddle, and could come lower under strain.", "This charge needn't be the stable one at a given Fermi level."], "host_crystal": {"space_group": "P6_3mc", "a_b_c_Å": {"r²SCAN": [3.236, 3.236, 5.211], "HSE06": [3.249, 3.249, 5.221], "PBEsol": [3.23, 3.23, 5.213]}, "volume_per_atom_Å3": {"r²SCAN": 11.81, "HSE06": 11.94, "PBEsol": 11.77}, "bulk_modulus_GPa": {"r²SCAN": 150, "HSE06": 145, "PBEsol": 145}, "elastic_constants_in_r²SCAN_GPa": {"C11": 210, "C12": 130, "C13": 113, "C33": 222, "C44": 38, "C66": 40}, "band_gap_eV": {"r²SCAN": 1.26, "HSE06": 2.52, "PBEsol": 0.72}, "gap_under_pressure_meV_per_GPa": {"r²SCAN": 10.3, "HSE06": 16.1, "PBEsol": 9.9}}, "lowest_form": {"charge": 0, "net_spin_μB": 0, "structure_in_r²SCAN": {"point_group_within_0.1_Å": "m", "in_words": "One C has 4 Zn at 1.90 to 2.09 Å and 1 Zn at 2.25 Å, and lies 0.48 Å from a site of O, which in the perfect crystal has 4 neighbours at a mean 1.97 Å. A site of O, which in the perfect crystal has 4 neighbours at a mean 1.97 Å, is empty, with 2 Zn at 2.06 to 2.19 Å and 2 Zn at 2.35 to 2.36 Å from its middle. The host's other largest moves are Zn by 0.55 Å, Zn by 0.39 Å, Zn by 0.39 Å and Zn by 0.36 Å.", "nearest_atoms_Å": ["C -0.79 0.46 -1.06", "Zn 0.85 -0.49 -1.12", "Zn -0.80 2.41 -0.91", "Zn -2.48 -0.51 -0.90", "Zn -0.99 0.57 1.17", "Zn -0.79 0.46 -3.16", "Zn 2.73 0.68 1.78", "Zn 0.78 -2.71 1.78"]}, "Bader_charges_and_volumes_in_r²SCAN": "C -1.44 e and 14.6 Å³; the perfect host's O -1.29 e and 13.1 Å³; the perfect host's Zn +1.29 e and 10.5 Å³", "elastic_dipole_eV": {"r²SCAN": [8.8, 8.0, -2.9, 1.0, -1.7, -0.6], "HSE06": [10.5, 9.8, -1.2, 1.0, -1.6, -0.6], "PBEsol": [8.3, 7.6, -3.0, 0.9, -1.5, -0.6]}, "relaxation_volume_Å3": {"r²SCAN": 4.8, "HSE06": 6.8, "PBEsol": 4.7}}, "saddle": {"charge": 0, "net_spin_μB": 0, "structure_in_r²SCAN": {"point_group_within_0.1_Å": "1", "in_words": "One C has 4 Zn at 1.89 to 1.98 Å, and lies 0.18 Å from a site of O, which in the perfect crystal has 4 neighbours at a mean 1.97 Å. One O lies between the sites, with 2 Zn at 1.83 to 1.92 Å. A site of O, which in the perfect crystal has 4 neighbours at a mean 1.97 Å, is empty, with 2 Zn at 1.98 to 1.99 Å, 1 Zn at 2.15 Å and 1 Zn at 2.31 Å from its middle. A site of O, which in the perfect crystal has 4 neighbours at a mean 1.97 Å, is empty, with 4 Zn at 2.03 to 2.35 Å from its middle. The host's other largest moves are Zn by 0.37 Å, Zn by 0.34 Å, O by 0.34 Å and Zn by 0.32 Å.", "nearest_atoms_Å": ["C 0.16 0.92 -1.86", "O -0.38 -0.69 0.66", "Zn 0.02 1.03 1.14", "Zn 1.72 -0.13 -1.64", "Zn 0.13 2.75 -1.36", "Zn -1.30 -0.22 -1.38", "Zn -1.46 -2.16 1.25", "Zn 0.15 0.82 -3.84", "Zn 1.42 -2.04 1.18", "Zn -3.41 0.98 1.33", "Zn 3.65 1.01 1.33", "O 0.06 -3.25 0.53"]}, "Bader_charges_and_volumes_in_r²SCAN": "C -1.35 e and 14.4 Å³; O -1.26 e and 14.0 Å³", "elastic_dipole_eV": {"r²SCAN": [4.5, 14.4, 7.3, 1.3, -2.4, 2.7], "HSE06": [6.1, 16.3, 8.6, 1.2, -2.4, 2.6], "PBEsol": [4.5, 13.6, 7.5, 1.4, -2.2, 2.3]}, "relaxation_volume_Å3": {"r²SCAN": 9.3, "HSE06": 11.4, "PBEsol": 9.4}}, "hop": {"largest_moves_between_its_ends": "O by (1.8, -0.6, 0.1) Å", "barrier_eV": {"r²SCAN": 1.84, "HSE06": 1.98, "PBEsol": 1.66}, "migration_dipole_eV": {"r²SCAN": [-3.9, 6.0, 10.2, 1.3, -2.4, 2.7], "HSE06": [-4.0, 6.2, 9.8, 1.2, -2.4, 2.6], "PBEsol": [-3.4, 5.6, 10.5, 1.4, -2.2, 2.3]}, "migration_volume_Å3": {"r²SCAN": 4.5, "HSE06": 4.6, "PBEsol": 4.7}, "slopes_of_the_barrier": {"meV_per_%_of_biaxial_strain": {"(0 0 1)": {"r²SCAN": 83, "HSE06": 72, "PBEsol": 83}}, "meV_per_%_of_strain_under_uniaxial_stress": {"[1 0 0]": {"r²SCAN": 94, "HSE06": 94, "PBEsol": 88}, "[1 1 0]": {"r²SCAN": -49, "HSE06": -49, "PBEsol": -41}, "[0 1 0]": {"r²SCAN": 20, "HSE06": 16, "PBEsol": 18}}}, "classical_rates_with_an_assumed_prefactor_of_1e13_per_s": {"at_400_°C": {"log10_of_hops_per_s": {"r²SCAN": -0.8, "HSE06": -1.8, "PBEsol": 0.6}, "factor_at_1_GPa_of_pressure": {"r²SCAN": 0.62, "HSE06": 0.61, "PBEsol": 0.6}, "range_of_the_methods_in_decades": 2.4}}}, "agreement_of_the_methods": "Each of the defect's volumes and slopes has 3 methods. Of the 7 that aren't close to zero, they agree on every sign, and their range is a median 16% of the largest size.", "series_in_r²SCAN": {"hydrostatic_pressure": {"volume_change_%": [-1.5, 0.0, 1.5], "pressure_GPa": [2.33, 0.0, -2.17], "lowest_form": {"change_in_formation_energy_meV": [57, 0, -78], "mean_distance_from_C_to_its_4_nearest_Zn_Å": [1.968, 1.974, 1.981], "mean_distance_from_an_empty_site_of_O_to_its_neighbours_Å": [2.191, 2.24, 2.283]}, "saddle": {"change_in_formation_energy_meV": [116, 0, -143], "mean_distance_from_C_to_its_4_nearest_Zn_Å": [1.918, 1.92, 1.923], "mean_distance_from_an_empty_site_of_O_to_its_neighbours_less_any_that_has_left_its_site_Å": [2.114, 2.149, 2.181]}, "barrier_eV": [1.901, 1.842, 1.776]}, "biaxial_strain_on_(0 0 1)": {"strain_%": [-2.0, -1.0, 0.0, 1.0, 2.0], "stress_GPa": [-4.6, -2.27, 0.0, 2.19, 4.27], "volume_change_per_unit_strain": 0.98, "lowest_form": {"change_in_formation_energy_meV": [360, 189, 0, -205, -424], "mean_distance_from_C_to_its_4_nearest_Zn_Å": [1.96, 1.967, 1.974, 1.981, 1.989], "mean_distance_from_an_empty_site_of_O_to_its_neighbours_Å": [2.176, 2.209, 2.24, 2.268, 2.297]}, "saddle": {"change_in_formation_energy_meV": [176, 101, 0, -128, -291], "mean_distance_from_C_to_its_4_nearest_Zn_Å": [1.906, 1.912, 1.92, 1.93, 1.954], "mean_distance_from_an_empty_site_of_O_to_its_neighbours_less_any_that_has_left_its_site_Å": [2.127, 2.138, 2.149, 2.16, 2.17]}, "barrier_eV": [1.659, 1.754, 1.842, 1.918, 1.974]}, "uniaxial_stress_along_[1 0 0]_unless_another_is_named": {"strain_%": [-1.0, 0.0, 1.0], "stress_GPa": [-1.21, 0.0, 1.18], "volume_change_per_unit_strain": 0.26, "lowest_form": {"direction": ["[1 1 0]", null, "[1 0 0]"], "change_in_formation_energy_meV": [39, 0, -61], "mean_distance_from_C_to_its_4_nearest_Zn_Å": [1.973, 1.974, 1.976], "mean_distance_from_an_empty_site_of_O_to_its_neighbours_Å": [2.231, 2.24, 2.247]}, "saddle": {"direction": ["[1 0 0]", null, "[1 1 0]"], "change_in_formation_energy_meV": [-45, 0, -104], "mean_distance_from_C_to_its_4_nearest_Zn_Å": [1.919, 1.92, 1.924], "mean_distance_from_an_empty_site_of_O_to_its_neighbours_less_any_that_has_left_its_site_Å": [2.144, 2.149, 2.147]}, "barrier_eV": [1.758, 1.842, 1.799]}}, "run_times": ["r²SCAN relaxation and search for lower states of the perfect supercell, in the DFT code (140 atoms): 112 s on 8 vCPUs (AMD EPYC).", "r²SCAN relaxation and search for lower states, in the DFT code (139 atoms): 144 s on 8 vCPUs (AMD EPYC).", "r²SCAN relaxations and searches for lower states under strain of the perfect supercell, in the DFT code, 4 runs (140 atoms): 156 to 310 s each on 8 vCPUs (AMD EPYC).", "r²SCAN relaxations and searches for lower states under strain, in the DFT code (139 atoms): 1,168 s on 8 vCPUs (AMD EPYC).", "r²SCAN saddle search and search for lower states, in the DFT code (139 atoms): 739 s on 8 vCPUs (AMD EPYC).", "r²SCAN saddle searches and searches for lower states under strain, in the DFT code (139 atoms): 1,317 s on 8 vCPUs (AMD EPYC).", "HSE06 relaxation and search for lower states of the perfect supercell, in the DFT code (140 atoms): 24 s on one H200.", "HSE06 relaxation and search for lower states, in the DFT code (139 atoms): 34 s on one H200.", "HSE06 saddle search and search for lower states, in the DFT code (139 atoms): 28 s on one H200.", "PBEsol relaxation and search for lower states of the perfect supercell, in the DFT code (140 atoms): 54 s on 8 vCPUs (AMD EPYC).", "PBEsol relaxation and search for lower states, in the DFT code (139 atoms): 99 s on 8 vCPUs (AMD EPYC).", "PBEsol saddle search and search for lower states, in the DFT code (139 atoms): 87 s on 8 vCPUs (AMD EPYC)."]}